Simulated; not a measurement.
{"formula": "BaSm2Ti4O12", "space_group": "Pm", "property": "relaxed structure and ground state", "method": {"name": "r²SCAN+D4", "program": "our DFT code", "in_general": "The crystal is relaxed with density functional theory in our DFT code, a plane-wave PAW code, using r²SCAN+D4, with spin. That is r²SCAN, a meta-GGA functional, with the D4 correction for dispersion forces. DFT starts from a learned potential's guess (PET-MAD or PET-OMat) where that lies near the starting structure, and from the starting structure too where the guess goes far. A few collinear magnetic orders are tried wherever a moment survives, and the relaxation keeps the starting symmetry unless such an order lowers it. All this is at 0 K, for perfectly ordered crystals, without zero-point energy, spin–orbit coupling or a Hubbard U. D4 adds an attraction between pairs of atoms, whose strength goes by their elements, their numbers of neighbours and their estimated charges, and a term for triples. For many elements the pairs' strength can change abruptly with the number of neighbours, which put steps of up to 40 meV per atom in the energies of their measured crystals as we scaled the cells. Such steps turned up with Be, Na, Mg, K, Ca, Cr, Mn, Fe, Co, Ni, Rb, Sr, Tc, Ru, Pd, In, Sn, Cs, Ba, Eu, Re, Os, Tl and Pb, though seldom with some of them. Smaller ones, of up to about 7 meV per atom, also turned up with some of the other elements, most often Mo and W.", "caveats": ["Sm's empty 4f level may really lie below the conduction band, and narrow the gap.", "Holding 4f in the core leaves false steps in formation energy. Beyond La's own error against measurement, our sesquioxides in plain r²SCAN are bound too weakly by 0.4 eV for each Pr, 0.25 for Nd and 0.1 for Sm, and too strongly by up to 0.1 for Tb to Er and 0.2 for Tm.", "The steps are smaller in alloys. The energy above competing phases mostly cancels these steps. A frozen 4f shell overstates the lanthanides' contraction. In our r²SCAN tests against measured cells, insulators' volumes were typically 2% too large with Pr or Nd and 1 to 2% too small with Dy to Tm, against 0.5% too large with Y, La or Lu.", "The real crystal is orthorhombic, with some Ba and some vacancies on the Sm sites at random. This is an ordered model of it.", "Our PAW files hold the 4f electrons of Sm in the core, as those of a trivalent ion, so its 4f moments and levels are left out unless a method treats that shell by name."]}, "notes": ["Sm is calculated as trivalent, with its 4f electrons held in the core, so their moment and levels are left out. Its PAW file is pslibrary's, regenerated by Quantum ESPRESSO 7.5's atomic code with an added f projector that was set by agreement with VASP.", "Holding 4f in the core leaves false steps in formation energy. Beyond La's own error against measurement, our sesquioxides in plain r²SCAN are bound too weakly by 0.4 eV for each Pr, 0.25 for Nd and 0.1 for Sm, and too strongly by up to 0.1 for Tb to Er and 0.2 for Tm. Gd's and Lu's, with 4f in the valence, are 0.15 and 0.2 too weak on that scale. The steps are smaller in alloys. The energy above competing phases mostly cancels these steps. A frozen 4f shell overstates the lanthanides' contraction. In our r²SCAN tests against measured cells, insulators' volumes were typically 2% too large with Pr or Nd and 1 to 2% too small with Dy to Tm, against 0.5% too large with Y, La or Lu. Sm's empty 4f level may really lie below the conduction band, and narrow the gap.", "The dispersion term of r²SCAN+D4 can change abruptly with an atom's number of neighbours. As we scaled measured crystals' cells, this put steps of up to 10 meV per atom in the energies of some with Ba. We didn't check this crystal or its elements' references for such a step. One could make its cell and energy wrong."], "structure": {"cell": {"a": 12.16, "b": 7.604, "c": 22.411, "beta": 90.38}, "sites": [["Ba", "1a", 0.0014, 0, -0.0009], ["Ba", "1a", 0.1039, 0, 0.2684], ["Ba", "1a", 0.2986, 0, 0.6435], ["Ba", "1a", 0.6155, 0, 0.1525], ["Ba", "1a", 0.8022, 0, 0.7594], ["Ba", "1b", 0.1154, 0.5, 0.2553], ["Ba", "1b", 0.3032, 0.5, 0.6328], ["Ba", "1b", 0.5999, 0.5, 0.1372], ["Ba", "1b", 0.798, 0.5, 0.7492], ["Sm", "1a", 0.1156, 0, 0.8243], ["Sm", "1a", 0.2023, 0, 0.4543], ["Sm", "1a", 0.3008, 0, 0.0736], ["Sm", "1a", 0.4004, 0, 0.9057], ["Sm", "1a", 0.5134, 0, 0.405], ["Sm", "1a", 0.6016, 0, 0.5706], ["Sm", "1a", 0.7094, 0, 0.9565], ["Sm", "1a", 0.7867, 0, 0.3224], ["Sm", "1a", 0.9, 0, 0.4993], ["Sm", "1b", 0.0127, 0.5, 0.995], ["Sm", "1b", 0.1021, 0.5, 0.8256], ["Sm", "1b", 0.2094, 0.5, 0.4412], ["Sm", "1b", 0.2882, 0.5, 0.0766], ["Sm", "1b", 0.4074, 0.5, 0.8951], ["Sm", "1b", 0.6127, 0.5, 0.5737], ["Sm", "1b", 0.7069, 0.5, 0.9429], ["Sm", "1b", 0.7961, 0.5, 0.326], ["Sm", "1b", 0.8962, 0.5, 0.4904], ["Ti", "2c", 0.0011, 0.2494, 0.3853], ["Ti", "2c", 0.0424, 0.2496, 0.7083], ["Ti", "2c", 0.0842, 0.251, 0.1175], ["Ti", "2c", 0.1036, 0.2551, 0.5543], ["Ti", "2c", 0.2062, 0.2496, 0.9462], ["Ti", "2c", 0.3085, 0.2488, 0.3437], ["Ti", "2c", 0.3196, 0.246, 0.7835], ["Ti", "2c", 0.3616, 0.2485, 0.1906], ["Ti", "2c", 0.4045, 0.2561, 0.511], ["Ti", "2c", 0.5049, 0.2518, 0.0126], ["Ti", "2c", 0.5428, 0.2492, 0.6876], ["Ti", "2c", 0.5808, 0.2542, 0.2881], ["Ti", "2c", 0.6042, 0.2434, 0.8415], ["Ti", "2c", 0.6942, 0.2605, 0.4491], ["Ti", "2c", 0.8035, 0.256, 0.0592], ["Ti", "2c", 0.8196, 0.2539, 0.6111], ["Ti", "2c", 0.8619, 0.2527, 0.2124], ["Ti", "2c", 0.9032, 0.2501, 0.8818], ["O", "1a", 0.0294, 0, 0.4008], ["O", "1a", 0.0421, 0, 0.7277], ["O", "1a", 0.102, 0, 0.0986], ["O", "1a", 0.0765, 0, 0.5395], ["O", "1a", 0.2295, 0, 0.9696], ["O", "1a", 0.2684, 0, 0.3507], ["O", "1a", 0.2956, 0, 0.7717], ["O", "1a", 0.3889, 0, 0.1692], ["O", "1a", 0.4359, 0, 0.5018], ["O", "1a", 0.4625, 0, 1.0068], ["O", "1a", 0.5176, 0, 0.6732], ["O", "1a", 0.6119, 0, 0.2751], ["O", "1a", 0.6395, 0, 0.8443], ["O", "1a", 0.6824, 0, 0.4714], ["O", "1a", 0.8144, 0, 0.0524], ["O", "1a", 0.8036, 0, 0.5887], ["O", "1a", 0.8574, 0, 0.2231], ["O", "1a", 0.8732, 0, 0.8892], ["O", "1b", 0.0205, 0.5, 0.7234], ["O", "1b", 0.1121, 0.5, 0.1238], ["O", "1b", 0.134, 0.5, 0.5539], ["O", "1b", 0.1914, 0.5, 0.9239], ["O", "1b", 0.3126, 0.5, 0.3479], ["O", "1b", 0.3055, 0.5, 0.8074], ["O", "1b", 0.3582, 0.5, 0.175], ["O", "1b", 0.366, 0.5, 0.5104], ["O", "1b", 0.5351, 0.5, -0.0041], ["O", "1b", 0.5437, 0.5, 0.6708], ["O", "1b", 0.5993, 0.5, 0.3035], ["O", "1b", 0.5814, 0.5, 0.8566], ["O", "1b", 0.73, 0.5, 0.4276], ["O", "1b", 0.7679, 0.5, 0.0488], ["O", "1b", 0.7933, 0.5, 0.6238], ["O", "1b", 0.8912, 0.5, 0.2303], ["O", "1b", 0.9384, 0.5, 0.8959], ["O", "1b", 0.9601, 0.5, 0.39], ["O", "2c", 0.0194, 0.2307, 0.1895], ["O", "2c", 0.0555, 0.2185, 0.9162], ["O", "2c", 0.0748, 0.2865, 0.4686], ["O", "2c", 0.1244, 0.2443, 0.6417], ["O", "2c", 0.1426, 0.2927, 0.3564], ["O", "2c", 0.1584, 0.3037, 0.0249], ["O", "2c", 0.1626, 0.2687, 0.7656], ["O", "2c", 0.2429, 0.2345, 0.1325], ["O", "2c", 0.2521, 0.1871, 0.8679], ["O", "2c", 0.255, 0.1981, 0.5411], ["O", "2c", 0.2778, 0.24, 0.2559], ["O", "2c", 0.3228, 0.2348, 0.4305], ["O", "2c", 0.3621, 0.2877, 0.9653], ["O", "2c", 0.3878, 0.2733, 0.7114], ["O", "2c", 0.4359, 0.2787, 0.0838], ["O", "2c", 0.4478, 0.2243, 0.8341], ["O", "2c", 0.4558, 0.2019, 0.3328], ["O", "2c", 0.4662, 0.2584, 0.5869], ["O", "2c", 0.515, 0.27, 0.2126], ["O", "2c", 0.5468, 0.2859, 0.4737], ["O", "2c", 0.5786, 0.2147, 0.9286], ["O", "2c", 0.6253, 0.2521, 0.7556], ["O", "2c", 0.6464, 0.205, 0.0421], ["O", "2c", 0.6599, 0.194, 0.3699], ["O", "2c", 0.6633, 0.2284, 0.6336], ["O", "2c", 0.7399, 0.2697, 0.2638], ["O", "2c", 0.7439, 0.3094, 0.5288], ["O", "2c", 0.7574, 0.3044, 0.8567], ["O", "2c", 0.78, 0.2634, 0.1438], ["O", "2c", 0.8315, 0.2644, 0.9692], ["O", "2c", 0.8578, 0.2148, 0.4308], ["O", "2c", 0.8888, 0.228, 0.6842], ["O", "2c", 0.9325, 0.2245, 0.3123], ["O", "2c", 0.944, 0.2765, 0.5619], ["O", "2c", 0.9585, 0.2906, 0.0673], ["O", "2c", 0.9609, 0.2464, 0.8072]], "relaxed_in": "r²SCAN+D4", "starting_structure": "a guess, made by putting Sm into the structure of BaNd2Ti4O12 from the Crystallography Open Database", "before_relaxation": {"space_group": "Pm", "cell": {"a": 12.166, "b": 7.673, "c": 22.281, "beta": 90}, "sites": [["Ba", "1a", 0, 0, 0], ["Ba", "1a", 0.108, 0, 0.2588], ["Ba", "1a", 0.291, 0, 0.6445], ["Ba", "1a", 0.615, 0, 0.1445], ["Ba", "1a", 0.798, 0, 0.7588], ["Ba", "1b", 0.115, 0.5, 0.2521], ["Ba", "1b", 0.298, 0.5, 0.6378], ["Ba", "1b", 0.608, 0.5, 0.1378], ["Ba", "1b", 0.791, 0.5, 0.7521], ["Sm", "1a", 0.11, 0, 0.8262], ["Sm", "1a", 0.201, 0, 0.4522], ["Sm", "1a", 0.297, 0, 0.0684], ["Sm", "1a", 0.402, 0, 0.901], ["Sm", "1a", 0.504, 0, 0.401], ["Sm", "1a", 0.609, 0, 0.5684], ["Sm", "1a", 0.705, 0, 0.9522], ["Sm", "1a", 0.796, 0, 0.3262], ["Sm", "1a", 0.906, 0, 0.5], ["Sm", "1b", 0.004, 0.5, 0.9956], ["Sm", "1b", 0.109, 0.5, 0.8282], ["Sm", "1b", 0.205, 0.5, 0.4444], ["Sm", "1b", 0.296, 0.5, 0.0704], ["Sm", "1b", 0.406, 0.5, 0.8966], ["Sm", "1b", 0.61, 0.5, 0.5704], ["Sm", "1b", 0.701, 0.5, 0.9444], ["Sm", "1b", 0.797, 0.5, 0.3282], ["Sm", "1b", 0.902, 0.5, 0.4956], ["Ti", "2c", 0.004, 0.265, 0.3826], ["Ti", "2c", 0.0379, 0.252, 0.7091], ["Ti", "2c", 0.088, 0.263, 0.1119], ["Ti", "2c", 0.103, 0.259, 0.5574], ["Ti", "2c", 0.203, 0.25, 0.9483], ["Ti", "2c", 0.303, 0.241, 0.3392], ["Ti", "2c", 0.318, 0.237, 0.7847], ["Ti", "2c", 0.3681, 0.248, 0.1875], ["Ti", "2c", 0.402, 0.235, 0.514], ["Ti", "2c", 0.504, 0.235, 0.014], ["Ti", "2c", 0.5379, 0.248, 0.6875], ["Ti", "2c", 0.588, 0.237, 0.2847], ["Ti", "2c", 0.603, 0.241, 0.8392], ["Ti", "2c", 0.703, 0.25, 0.4483], ["Ti", "2c", 0.803, 0.259, 0.0574], ["Ti", "2c", 0.818, 0.263, 0.6119], ["Ti", "2c", 0.8681, 0.252, 0.2091], ["Ti", "2c", 0.902, 0.265, 0.8826], ["O", "1a", 0.03, 0, 0.3713], ["O", "1a", 0.047, 0, 0.7303], ["O", "1a", 0.079, 0, 0.1013], ["O", "1a", 0.104, 0, 0.5483], ["O", "1a", 0.225, 0, 0.9703], ["O", "1a", 0.272, 0, 0.3413], ["O", "1a", 0.287, 0, 0.7773], ["O", "1a", 0.402, 0, 0.1603], ["O", "1a", 0.421, 0, 0.4913], ["O", "1a", 0.485, 0, 0.9913], ["O", "1a", 0.504, 0, 0.6603], ["O", "1a", 0.619, 0, 0.2773], ["O", "1a", 0.634, 0, 0.8413], ["O", "1a", 0.681, 0, 0.4703], ["O", "1a", 0.802, 0, 0.0483], ["O", "1a", 0.827, 0, 0.6013], ["O", "1a", 0.859, 0, 0.2303], ["O", "1a", 0.876, 0, 0.8713], ["O", "1b", 0.004, 0.5, 0.7363], ["O", "1b", 0.119, 0.5, 0.1193], ["O", "1b", 0.134, 0.5, 0.5553], ["O", "1b", 0.181, 0.5, 0.9263], ["O", "1b", 0.302, 0.5, 0.3483], ["O", "1b", 0.327, 0.5, 0.7953], ["O", "1b", 0.359, 0.5, 0.1663], ["O", "1b", 0.376, 0.5, 0.5253], ["O", "1b", 0.53, 0.5, 0.0253], ["O", "1b", 0.547, 0.5, 0.6663], ["O", "1b", 0.579, 0.5, 0.2953], ["O", "1b", 0.604, 0.5, 0.8483], ["O", "1b", 0.725, 0.5, 0.4263], ["O", "1b", 0.772, 0.5, 0.0553], ["O", "1b", 0.787, 0.5, 0.6193], ["O", "1b", 0.902, 0.5, 0.2363], ["O", "1b", 0.921, 0.5, 0.9053], ["O", "1b", 0.985, 0.5, 0.4053], ["O", "2c", 0.032, 0.237, 0.1903], ["O", "2c", 0.055, 0.214, 0.9223], ["O", "2c", 0.072, 0.252, 0.4703], ["O", "2c", 0.119, 0.214, 0.6493], ["O", "2c", 0.145, 0.28, 0.3553], ["O", "2c", 0.146, 0.32, 0.0213], ["O", "2c", 0.163, 0.287, 0.7653], ["O", "2c", 0.243, 0.213, 0.1313], ["O", "2c", 0.26, 0.18, 0.8753], ["O", "2c", 0.261, 0.22, 0.5413], ["O", "2c", 0.287, 0.286, 0.2473], ["O", "2c", 0.334, 0.248, 0.4263], ["O", "2c", 0.351, 0.286, 0.9743], ["O", "2c", 0.374, 0.263, 0.7063], ["O", "2c", 0.439, 0.249, 0.0873], ["O", "2c", 0.452, 0.244, 0.8263], ["O", "2c", 0.454, 0.244, 0.3263], ["O", "2c", 0.467, 0.249, 0.5873], ["O", "2c", 0.532, 0.263, 0.2063], ["O", "2c", 0.555, 0.286, 0.4743], ["O", "2c", 0.572, 0.248, 0.9263], ["O", "2c", 0.619, 0.286, 0.7473], ["O", "2c", 0.645, 0.22, 0.0413], ["O", "2c", 0.646, 0.18, 0.3753], ["O", "2c", 0.663, 0.213, 0.6313], ["O", "2c", 0.743, 0.287, 0.2653], ["O", "2c", 0.76, 0.32, 0.5213], ["O", "2c", 0.761, 0.28, 0.8553], ["O", "2c", 0.787, 0.214, 0.1493], ["O", "2c", 0.834, 0.252, 0.9703], ["O", "2c", 0.851, 0.214, 0.4223], ["O", "2c", 0.874, 0.237, 0.6903], ["O", "2c", 0.939, 0.251, 0.3093], ["O", "2c", 0.952, 0.256, 0.5703], ["O", "2c", 0.954, 0.256, 0.0703], ["O", "2c", 0.967, 0.251, 0.8093]]}}, "values": {"volume_Å3_per_atom": 12.12, "density_g_per_cm3": 5.92, "band_gap_eV": 2.68, "least_direct_gap_eV": 2.68, "magnetic_order_without_4f_moments": "none"}, "notes_on_the_results": {"notes": ["Relaxed BaSm₂Ti₄O₁₂: space group Pm, 171 atoms in the primitive cell, 12.12 Å³ per atom, 5.92 g/cm³", "Neighbours: Ba1 has 12 O at 2.54 to 3.05 Å [distorted BaO₁₂ cuboctahedron]. Ba2 and Ba7 have 11 O at 2.67 to 3.16 Å. Ba3 and Ba9 have 10 O at 2.74 to 3.11 Å [more O from 3.55 Å]. Ba4 has 12 O (8 at 2.75 to 2.95 and 4 at 3.31 to 3.40 Å) [2 more O at 3.56 Å]. Ba5, Ba6 and Ba8 have 11 O at 2.64 to 3.32 Å [more O from 3.47 Å]. Sm1, Sm4, Sm15 and Sm18 have 10 O at 2.34 to 2.88 Å [more O from 3.21 Å]. Sm2, Sm7 and Sm12 have 9 O at 2.36 to 2.69 Å [more O from 3.03 Å]. Sm3, Sm11 and Sm17 have 10 O (8 at 2.33 to 2.69 and 2 at 3.01 to 3.08 Å) [more O from 3.14 Å]. Sm5 has 10 O at 2.33 to 2.98 Å [2 more O at 3.16 to 3.21 Å]. Sm6, Sm9 and Sm14 have 8 O at 2.29 to 2.73 Å [4 more O at 3.07 to 3.14 Å]. Sm8 and Sm13 have 10 O (8 at 2.36 to 2.50 and 2 at 3.05 to 3.11 Å) [more O from 3.43 Å]. Sm10 has 10 O (5 at 2.37 to 2.41 and 5 at 2.70 to 2.89 Å) [1 more O at 3.12 Å]. Sm16 has 10 O (9 at 2.41 to 2.69 and 1 at 3.01 Å) [2 more O at 3.25 Å]. Ti1, Ti4 to Ti7, Ti9, Ti10, Ti12 to Ti16 and Ti18 have 6 O at 1.82 to 2.15 Å [TiO₆ octahedron, uneven bonds, angles 77 to 105°]. Ti2, Ti3, Ti11 and Ti17 have 6 O (5 at 1.80 to 1.99 and 1 at 2.30 to 2.44 Å) [TiO₆ octahedron, uneven bonds, angles 73 to 108°]. Ti8 has 6 O (5 at 1.79 to 1.98 and 1 at 2.58 Å). O1 and O27 have 2 Ti at 1.96 Å (149 to 151° apart), 2 Sm (1 at 2.41 and 1 at 2.72 to 2.73 Å) and 1 Ba at 3.11 to 3.26 Å. O2, O6 to O8, O11, O12, O19, O20, O26, O32 to O34 and O71 have 2 Ti at 1.91 to 1.99 Å (145 to 158° apart), 1 Sm at 2.34 to 2.52 Å and 1 Ba at 2.71 to 3.01 Å. O3, O13, O15 and O21 have 2 Ti at 1.90 to 1.97 Å (152 to 168° apart), 1 Sm at 2.49 to 2.69 Å and 1 Ba at 2.54 to 2.75 Å. O4, O9, O10, O16, O24, O30, O31, O36, O43 to O45, O52, O61 to O63 and O70 have 2 Ti at 1.89 to 2.11 Å (Ti–O–Ti 141 to 157°) and 2 Sm at 2.29 to 2.58 Å. O5 has 2 Ti at 1.99 Å (145° apart), 2 Sm at 2.48 and 2.53 Å and 1 Ba at 2.86 Å. O14 and O22 have 2 Ti at 1.98 to 2.05 Å (149 to 150° apart) and 3 Sm at 2.44 to 2.72 Å. O17, O18 and O59 have 2 Ti at 1.87 to 1.98 Å (156 to 165° apart), 1 Sm at 2.39 to 2.59 Å and 2 Ba at 2.91 to 3.33 Å. O23, O25 and O28 have 2 Ti at 1.91 to 1.94 Å (158 to 174° apart), 1 Sm at 2.34 to 2.45 Å and 1 Ba at 3.04 to 3.16 Å. O29 and O53 have 2 Ti at 1.84 to 1.91 Å (145 to 155° apart) and 1 Sm at 2.33 to 2.44 Å. O35, O48 and O60 have 2 Ti at 1.89 to 2.11 Å (149 to 155° apart) and 3 Sm (2 at 2.37 to 2.55 and 1 at 2.98 to 3.02 Å). O37, O40, O47, O50, O55, O58, O65 and O68 have 2 Ti at 1.79 to 2.00 Å (129 to 139° apart) and 2 Ba at 2.64 to 2.93 Å. O38 has 2 Ti at 1.96 and 2.02 Å (166° apart), 1 Ba at 2.58 Å and 3 Sm (1 at 2.75, 1 at 2.83 and 1 at 3.01 Å). O39 and O57 have 2 Ti at 1.97 to 2.11 Å (159° apart) and 3 Sm (1 at 2.36 to 2.39 and 2 at 2.69 to 2.76 Å). O41 has 2 Ti at 1.87 and 2.07 Å (157° apart), 1 Sm at 2.60 Å and 2 Ba at 2.78 and 3.01 Å. O42 has 2 Ti at 1.91 and 2.30 Å, 3 Sm (1 at 2.41, 1 at 2.46 and 1 at 3.08 Å) and 1 Ba at 3.05 Å. O46 and O64 have 2 Ti at 1.90 to 1.99 Å (152 to 153° apart), 1 Sm at 2.52 to 2.54 Å and 2 Ba (1 at 2.79 to 2.88 and 1 at 3.13 to 3.23 Å). O49 and O67 have 2 Ti at 1.96 to 2.06 Å (155° apart) and 3 Sm (1 at 2.30 to 2.32, 1 at 2.59 to 2.61 and 1 at 3.05 to 3.11 Å). O51 and O69 have 2 Ti (1 at 1.82 to 1.84 and 1 at 2.40 to 2.58 Å), 2 Sm at 2.47 to 2.69 Å and 2 Ba (1 at 2.87 and 1 at 3.32 to 3.40 Å). O54 and O72 have 2 Ti (1 at 1.82 to 1.86 and 1 at 2.43 to 2.44 Å), 2 Sm at 2.58 to 2.68 Å and 2 Ba at 2.89 to 3.11 Å. O56 has 2 Ti at 1.89 and 1.94 Å (165° apart) and 2 Sm at 2.69 and 2.88 Å. O66 has 2 Ti at 2.05 and 2.15 Å (165° apart), 3 Sm (1 at 2.42, 1 at 2.51 and 1 at 2.89 Å) and 1 Ba at 2.96 Å. The shortest Sm–Ti distance is 3.12 Å, Ba–Ti 3.35 Å, Ti–Ti 3.44 Å, Ba–Sm 3.67 Å, Sm–Sm 3.79 Å and Ba–Ba 3.81 Å.", "DFT ends in this structure both from the starting structure and from a learned potential's guess.", "Formation energy: −3.575 eV per atom, from bcc Ba (space group Im-3m), rhombohedral Sm (space group R-3m), ω-Ti (space group P6/mmm; r²SCAN+D4 puts this form 18 meV per atom lower than hcp Ti) and O₂ molecules.", "Magnetism: no moments survive from a start with parallel spins. Sm's 4f moment is left out, since its 4f electrons are held in the core.", "Band gap (r²SCAN+D4): 2.68 eV, direct, at Γ."]}, "run_times": {"this_calculation": ["The learned potential PET-OMat, first guess at the structure, which DFT may not use (171 atoms): 76 s on 4 vCPUs (AMD EPYC).", "Our DFT code, r²SCAN+D4 single point, 3 runs (171 atoms): from 4.0 min (24 k-points) to 4.8 min (6 k-points, spin-polarised) on 16 vCPUs (Intel Xeon), summing to 13 min.", "Our DFT code, r²SCAN+D4 relaxation, 3 runs (171 atoms, 11 steps): from 5.4 min (6 k-points) to 25 min (8 k-points, spin-polarised) on 16 vCPUs (Intel Xeon), summing to 41 min.", "Our DFT code, r²SCAN+D4 single point with band energies, 2 runs (171 atoms, 6 k-points): 3.1 min (bands at 10 k-points) and 8.1 min (bands at 42 k-points) on 16 vCPUs (Intel Xeon).", "Together these used 17 vCPU-hours."]}}